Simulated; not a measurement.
{"formula": "LiNpO2(PO4)", "space_group": "P-1", "property": "magnetic ground state among collinear orders", "method": {"name": "r²SCAN+U (U = 1 eV on Np)", "program": "dft", "known_error": "Our tests don't give its error for the magnetic order of a compound of Np or Pu, and it can choose the wrong order, or give one to a crystal that really has none."}, "notes": ["The moments are spins alone, and a site's is that within a sphere whose radius is about 0.4 of its atom's shortest bond.", "A label such as Np1 counts that element's sites, in the structure's order.", "The values with spin–orbit coupling rest on a further run, with no atom moved and the spins started along c. All the others leave it out. A small change in an actinide's spin doesn't show that the coupling matters little.", "The moments on neptunium are the spins alone, without the orbital moment, which opposes the spin and is usually as large or larger. The real moments on neptunium, and their order, may be quite different, or they may vanish.", "With spin–orbit coupling a gap in r²SCAN+U is usually too narrow, so it needn't be nearer the real one than the gap without."], "caution": "Some of these results are doubtful; see the notes after them.", "values": {"magnetic_order": "ferromagnetic", "kind_of_order_is_decided_in_this_method": false, "net_moment_μB_per_formula_unit": 1.0, "magnetisation_T": 0.097, "site_moments_μB": {"Np1": 0.79, "Np2": 0.79, "O1": -0.04, "O3": -0.04}, "with_spin_orbit": {"sizes_of_spin_moments_μB": {"Np": 0.73}, "net_spin_moment_μB_per_formula_unit": 0.93}, "without_it_on_the_same_k_points": {"sizes_of_spin_moments_μB": {"Np": 0.79}, "net_spin_moment_μB_per_formula_unit": 1.0}}, "structure": {"cell": {"a": 4.949, "b": 5.157, "c": 9.819, "alpha": 89.79, "beta": 82.27, "gamma": 75.42}, "sites": [["Li", "2i", 0.0624, 0.5513, 0.2257], ["Np", "1a", 0, 0, 0], ["Np", "1h", 0.5, 0.5, 0.5], ["P", "2i", 0.4223, 0.9806, 0.2578], ["O", "2i", 0.171, 0.5228, 0.6011], ["O", "2i", 0.2176, 0.1489, 0.1656], ["O", "2i", 0.2189, 0.6756, 0.0131], ["O", "2i", 0.2844, 0.1334, 0.8267], ["O", "2i", 0.306, 0.7476, 0.3185], ["O", "2i", 0.4482, 0.1619, 0.3751]], "relaxed_in": "r²SCAN+U (U = 1 eV on Np)", "starting_structure": "a guess, made by putting other elements into another crystal's structure, and relaxing or resizing it with learned potentials"}, "ground_state": {"method": "r²SCAN+U", "program": "dft", "energy_above_hull_meV_per_atom": 0}, "notes_on_the_results": {"notes": ["The lowest orders that were compared lie within 1 meV per magnetic atom of each other, so in this method the crystal would order only below about 10 K, if at all, unless other pairs of spins couple more strongly.", "The magnetic order is undecided, since the lowest states are too close to rank with confidence. One of them has opposed spins and no net moment, and the values are for another.", "No state is clearly lower than this one, of those found from 13 collinear starts. With the full k-points, and relaxed only where that promised a gain, the best other state, in which the share of pairs that are opposed is none of Np1–Np1 at 4.95 Å, all at 5.16 Å and all of Np1–Np2 at 5.52 Å, lies 0.1 meV per Np lower. That is so slight that parallel spins are shown by convention. The gap depends on the order: in r²SCAN+U and on the same k-points, another state, with opposed spins and no net moment, has a gap that is 0.09 eV wider.", "The electrons with a U may settle in several states, and this is the lowest that a search found in this cell."]}}